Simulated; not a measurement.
{"formula": "Sr2ZnIn4Ga3", "space_group": "P-4m2", "property": "relaxed structure and formation energy", "method": {"name": "r²SCAN", "program": "dft", "known_error": "On alloys and other crystals with few anions or none in our tests, it missed measured formation enthalpies by 0.05 eV per atom and volumes by 1.5% on average. Its competing phases and elements may have used any of our builds. Put on one zero, their energies agreed within 0.13 meV per atom in nine of ten, but about one magnetic run in fifty ended in another state."}, "notes": ["A learned potential took the relaxation's first steps, and DFT finished it. No distortion of lower symmetry was looked for, except any that an order of spins or orbitals brings, so the crystal may be unstable against one.", "The hull is built from a list of measured and predicted phases of these elements, in the same method. Most of those were relaxed by a learned potential and then loosely by DFT, which in a few left the potential's cell as it was.", "The states at the Fermi level are averaged over about 0.1 eV.", "A label such as In1 counts that element's sites, in the structure's order.", "Our list of phases has no other structure of this formula, so none was compared."], "values": {"formation_energy_eV_per_atom": -0.406, "energy_above_hull_meV_per_atom": 35, "cohesive_energy_eV_per_atom": 2.72, "band_gap_eV": 0.0, "states_at_fermi_level_per_eV_per_atom": 0.26, "unenhanced_sommerfeld_coefficient_mJ_per_K2_per_mol_of_atoms": 0.61, "density_g_per_cm3": 6.13, "volume_Å3_per_atom": 24.62, "magnetic_order": "none", "dimensions_of_bonding": 3, "is_polar": false, "nearest_neighbours_Å": {"In–Ga": 2.66, "Zn–In": 2.75, "Sr–In": 3.52}, "neighbours": {"Sr": "8 In (4 at 3.52 and 4 at 3.75 Å), 6 Ga (4 at 3.53 and 2 at 3.64 Å) and 2 Zn at 3.64 Å", "Zn": "4 In at 2.75 Å, 4 Ga at 3.27 Å and 4 Sr at 3.64 Å [distorted cuboctahedron]", "In1 and In2": "4 Ga at 2.82 Å, 4 In at 3.27 Å and 4 Sr at 3.75 Å [distorted cuboctahedron]", "In3": "3 Ga (1 at 2.66 and 2 at 2.75 Å), 2 Zn at 2.75 Å and 4 Sr at 3.52 Å", "Ga1": "4 In at 2.75 Å, 4 Zn at 3.27 Å and 4 Sr at 3.64 Å [distorted cuboctahedron]", "Ga2": "5 In (1 at 2.66 and 4 at 2.82 Å) and 4 Sr at 3.53 Å"}, "lowest_mixture_of_other_formulas": [{"formula": "SrZnIn3", "space_group": "I4mm", "share_of_atoms": 0.5, "formation_energy_eV_per_atom": -0.421, "structure_is_from": "the Materials Project"}, {"formula": "SrGa4", "space_group": "I4/mmm", "share_of_atoms": 0.375, "formation_energy_eV_per_atom": -0.479, "structure_is_from": "the Materials Project"}, {"formula": "SrIn4", "space_group": "I4/mmm", "share_of_atoms": 0.125, "formation_energy_eV_per_atom": -0.407, "structure_is_from": "the Materials Project"}], "energy_above_that_mixture_meV_per_atom": 35}, "structure": {"cell": {"a": 4.622, "c": 11.526}, "sites": [["Sr", "2g", 0, 0.5, 0.2441], ["Zn", "1a", 0, 0, 0], ["In", "1c", 0.5, 0.5, 0.5], ["In", "1d", 0, 0, 0.5], ["In", "2g", 0, 0.5, 0.8702], ["Ga", "1b", 0.5, 0.5, 0], ["Ga", "2g", 0, 0.5, 0.6399]], "relaxed_in": "r²SCAN", "before_relaxation": {"source": "a calculated one from the Alexandria database", "space_group": "P-4m2", "cell": {"a": 4.692, "c": 11.623}, "sites": [["Sr", "2g", 0, 0.5, 0.2425], ["Zn", "1a", 0, 0, 0], ["In", "1c", 0.5, 0.5, 0.5], ["In", "1d", 0, 0, 0.5], ["In", "2g", 0, 0.5, 0.8712], ["Ga", "1b", 0.5, 0.5, 0], ["Ga", "2g", 0, 0.5, 0.6401]]}}, "notes_on_the_results": {"notes": ["The formation energy is relative to fcc Sr (ferromagnetic in r²SCAN, unlike the real metal; the moments lower that metal by about 8 meV per Sr atom), hcp Zn, tetragonal In and α-Ga.", "No moments survive from a start with parallel spins."]}, "run_times": {"relaxation_and_ground_state": ["The learned potential PET-MAD, first guess at the structure, which DFT may not use (10 atoms): 15 s on 4 vCPUs (AMD EPYC).", "r²SCAN single point, 4 runs (10 atoms): from 11 s (128 k-points, light settings) to 30 s (384 k-points) on 4 vCPUs (AMD EPYC), summing to 80 s.", "r²SCAN relaxation, 2 runs (10 atoms): 14 s (384 k-points, 4 steps) and 16 s (192 k-points, 6 steps) on 16 vCPUs (AMD EPYC).", "r²SCAN single point with band energies (10 atoms, 196 k-points, bands at 101 k-points): 16 s on 16 vCPUs (AMD EPYC).", "Together these used 19 vCPU-minutes."]}}